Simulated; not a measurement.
{"formula": "LaY3O6", "space_group": "C2", "property": "point defect", "of": {"defect": "Y on La's site", "site": ["La", "2a", 0, 0, 0]}, "method": {"name": "HSE06 supercell at one k-point, with the atoms held where r²SCAN left them after a search in PBEsol, and corrected for its size", "program": "VASP 6.6.1, with our DFT code for the band gap and the permittivities, and pydefect 0.10.1 for the correction"}, "notes": ["An electron that might trap itself beside it wasn't sought.", "The remaining notes are on the crystal's structure and ground state.", "The gap in r²SCAN is typically 20 to 30% too narrow, by our tests."], "caution": "Some of these results are doubtful; see the notes after them.", "values": {"stable_charges": null, "transition_levels": null}, "structure": {"cell": {"a": 15.293, "b": 10.789, "c": 10.785, "beta": 134.85}, "sites": [["La", "2a", 0, 0, 0], ["La", "2a", 0, 0.4939, 0], ["La", "4c", 0.03, 0.7764, 0.2831], ["Y", "2b", 0, 0.0609, 0.5], ["Y", "2b", 0, 0.5543, 0.5], ["Y", "4c", 0.0344, 0.2758, 0.7812], ["Y", "4c", 0.2415, 0.2789, 0.7386], ["Y", "4c", 0.2485, 0.5261, 0.9667], ["Y", "4c", 0.2487, 0.0262, 0.5339], ["Y", "4c", 0.2497, 0.2742, 0.249], ["O", "4c", 0.1056, 0.4049, 0.7045], ["O", "4c", 0.114, 0.1517, 0.0087], ["O", "4c", 0.1152, 0.1755, 0.4747], ["O", "4c", 0.1156, 0.9096, 0.5266], ["O", "4c", 0.1232, 0.3699, 0.2684], ["O", "4c", 0.1227, 0.6482, 0.2189], ["O", "4c", 0.123, 0.6698, 0.7568], ["O", "4c", 0.1317, 0.8761, 0.993], ["O", "4c", 0.1519, 0.1361, 0.7811], ["O", "4c", 0.1534, 0.6302, 0.5256], ["O", "4c", 0.1565, 0.4112, 0.0219], ["O", "4c", 0.1591, 0.9171, 0.2917]], "relaxed_in": "r²SCAN", "starting_structure": "a guess, made by putting other elements into another crystal's structure, and relaxing or resizing it with learned potentials"}, "ground_state": {"method": "r²SCAN", "program": "our DFT code", "energy_above_hull_meV_per_atom": 22, "magnetic_order": "none"}, "notes_on_the_results": {"notes": ["Charges from +2 to −2 were calculated, in a supercell of 80 atoms whose images lie 10.8 Å apart. There, at one mean-value k-point, away from Γ, VASP relaxed 19 defect structures with PBEsol, and then, with r²SCAN, the best at each charge that the defect held. A relaxation stops, often at its first step in the second functional, once it is predicted to gain under 4 meV more in the first or 8 meV in the second, and that gain is counted. One that runs out of steps may have up to 50 meV left. The size correction (after Kumagai and Oba) uses a static permittivity of 14.0 to 14.2 by axis. Of three sites it is on the one that is lowest at a charge of 0, by 0.03 and 0.03 eV in PBEsol. Its other charges were started only there, and on another site its levels may differ.", "VASP then ran HSE06 on four of the defect's structures and on the perfect cell, with the atoms held. Those are the states that were stable in r²SCAN or might become so, and the hybrid hasn't tested any other charge. The valence-band top is the perfect cell's highest level, moved by r²SCAN's step from its k-point to the true top, and the gap of 5.2 eV is HSE06's by our DFT code.", "Its levels in HSE06 aren't settled, since the study in r²SCAN, with self-interaction taken out, traps a hole on it, and the hybrid binds it less than that study does, and by under 0.6 eV if at all, on a structure from that study.", "Counting from the valence-band top, the study from r²SCAN's energies, in the same gap, has (+1/0) at 0.57 eV; (0/−1) at 4.93 eV. That study's energy at a charge of +1 isn't plain r²SCAN's, whose self-interaction tends to spread a carrier. The trapped hole's energy is taken from its orbital, as calculated in the same structure without that carrier. Not all of that study's levels are settled.", "These further numbers aren't settled. By HSE06's own states, at +2, +1, 0 and −1, the metastable (+1/0) lies 0.25 eV above the valence-band top, (+2/0) lies 0.32 eV above the valence-band top and (0/−1) lies 0.19 eV below the conduction-band bottom."], "on_the_method": {"known_error": "This sort of defect wasn't checked systematically, but donors' levels deeper than 0.1 eV were 0.3 eV from measured ones on average, and anion vacancies' 0.5 eV."}}, "run_times": {"this_property": ["Our DFT code, r²SCAN single point (40 atoms, 24 k-points): 25 s on 16 vCPUs (Intel Xeon).", "Our DFT code, HSE06 single point with band energies (40 atoms, 2×2×2 k-mesh, bands at 1 k-point): 6.3 min on 16 vCPUs (Intel Xeon).", "Our DFT code, r²SCAN single point with band energies (40 atoms, 3×3×3 k-mesh, bands at 4 k-points): 33 s on 16 vCPUs (Intel Xeon).", "Our DFT code, r²SCAN DFPT Γ-point phonons, permittivity and Born charges with their ground state (40 atoms, 24 k-points, further k-points of its own for the field's response): 4.6 min on 16 vCPUs (AMD EPYC).", "pydefect, finite-size charge corrections, 24 runs: 2 to 6 s each on 4 vCPUs, summing to 75 s.", "Its runs, timed or not, include those on the perfect crystal, and the semilocal search for the defect's structures."]}}